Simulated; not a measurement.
{"formula": "Y5Si3C", "space_group": "P6_3/mcm", "property": "electric field gradients and quadrupole couplings", "method": {"name": "r²SCAN", "program": "dft", "known_error": "In our tests on 74 crystals, 83 quadrupole couplings of various elements lay typically 10% from the measured ones, and within 25% four times in five, though small ones can be far off."}, "notes": ["The gradients are for atoms at rest. Vzz is the tensor's principal value of largest size. A site's number counts its element's sites in the structure's order."], "caution": "Some of these results are doubtful; see the notes after them.", "structure": {"cell": {"a": 8.448, "c": 6.476}, "sites": [["Y", "4d", "1/3", "2/3", 0], ["Y", "6g", 0.2217, 0, 0.25], ["Si", "6g", 0.5888, 0, 0.25], ["C", "2b", 0, 0, 0]], "relaxed_in": "r²SCAN", "starting_structure": "a calculated one from the Materials Project"}, "values": {"sites": {"Y1": {"Vzz_1e21_V_per_m2": -0.7, "asymmetry": 0.0}, "Y2": {"Vzz_1e21_V_per_m2": -6.83, "asymmetry": 0.18}, "Si": {"Vzz_1e21_V_per_m2": 3.97, "asymmetry": 0.24}, "C": {"Vzz_1e21_V_per_m2": -1.16, "asymmetry": 0.0, "Vzz_axis": "along c"}}}, "ground_state": {"method": "r²SCAN", "program": "dft", "energy_above_hull_meV_per_atom": 48, "magnetic_order": "none"}, "notes_on_the_results": {"notes": ["By Löwdin's projections, C's p orbital along the axis of Vzz holds 1.17 electrons, and the two across it 1.12 each on average. These counts move charge from anions to cations, so they compare only between sites with like neighbours, and to about 0.03 electron. In our tests an imbalance of under 0.2 electron followed the gradient poorly.", "At Y1, Y2 and Si, a coarser mesh of k-points may change the gradient by up to a quarter, or by 0.04 × 10²¹ V/m² where it is small."]}, "run_times": {"this_property": ["r²SCAN single point with electric field gradients, 2 runs (18 atoms): 8 s (288 k-points) and 10 s (640 k-points) on 16 vCPUs (AMD EPYC).", "r²SCAN single point (18 atoms, 288 k-points): 9 s on 16 vCPUs (AMD EPYC).", "Together these used 7.2 vCPU-minutes."]}}